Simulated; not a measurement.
{"formula": "HfTiMnCo", "space_group": "P4mm", "property": "altermagnetism and spin splitting", "method": {"name": "r²SCAN", "program": "dft", "known_error": "Its classing of a given order agreed with a second analysis for all 137 antiferromagnets in our tests, so it is as sure as the calculated order and structure."}, "notes": ["The values leave out spin–orbit coupling.", "The remaining notes are on the crystal's structure and ground state.", "r²SCAN puts the magnetic metals Cr, Fe and Co too low in energy beside many of their compounds, so one that has been made can seem unstable, most of all where that element is among its competing phases.", "r²SCAN can give a metal moments that are too large, or that the real one lacks, and can choose the wrong order."], "structure": {"cell": {"a": 3.07, "c": 6.083}, "sites": [["Hf", "1a", 0, 0, 0], ["Ti", "1a", 0, 0, 0.488], ["Mn", "1b", 0.5, 0.5, 0.2607], ["Co", "1b", 0.5, 0.5, 0.7347]], "relaxed_in": "r²SCAN", "starting_structure": "a calculated one from the Alexandria database"}, "values": {"is_altermagnet": false, "largest_spin_moment_within_a_sphere_μB": 1.12}, "ground_state": {"method": "r²SCAN", "program": "dft", "energy_above_hull_meV_per_atom": 61, "magnetic_order": "antiferromagnetic"}, "notes_on_the_results": {"notes": ["In the calculated order, spins are parallel out to 4.34 Å, and opposed in all of the Co–Co pairs at 6.08 Å and in none at 6.14 Å. The real crystal's pattern can be another.", "It isn't an altermagnet, since a translation takes one spin's atoms to the other's, which makes the two spins' bands the same at every k-point. None of the orders that were searched is one."]}}